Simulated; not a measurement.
{"material": "amorphous SiO₂/largely crystalline HfO₂ with an oxide layer of Po, at 3.6×10¹⁴ cations/cm²", "family": "thinner and thicker dipole layers between amorphous silica and largely crystalline hafnia", "design": {"dopant": "Po", "codopant": null, "share": 50, "cations": 4}, "added_cations_1e14_per_cm2": {"Po": 3.63}, "method": "Learned potentials made this structure. NEP89 quenched the two films, and PET-MAD relaxed them, and then, with every mass set to 25 u, melted the middle of the stack at 5000 K, held it at 3200 K for 4.5 ps, cooled it to 1400 K in 9 ps and then to 100 K, and relaxed it. r²SCAN at 500 eV (PAW, Γ point, dipole correction) then relaxed it for up to 12 steps, towards 0.12 eV/Å. Atoms tagged 0 stayed where the potentials put them, and those tagged 2 moved as one body. The undoped stacks' and crystalline oxides' values were calculated beforehand in the DFT code, with the same PAW files. A threshold shift is the vacuum step of a blank, which is the same stack with a layer of HfO₂, less this stack's. The blank's layer has as many cations as this one. What HSE06 adds to the blank is taken from a blank with eight. No cell was tested for whether bonds still join the silica to the hafnia.", "check_against_measurements": "At this dose the method failed its check. With La, Al and Y, mean shifts from the blank were 0.165 V off, where predicting no shift gives 0.166, though the three came out in the measured order. From the stack with no layer, which wasn't the check's zero, they were 0.05 V off. The measured values were interpolated or scaled from other doses, and the other elements and quantities are unchecked at this one. No measured shift was compared for Po.", "limits": "There is no silicon channel, gate metal or fixed charge, and the layer was put at the interface by hand. The potentials have no explicit long-range electrostatics. PET-MAD's energies favour large dipoles more than r²SCAN's do, so it probably exaggerates differences between layers. The slab's free faces can set its gap. The melt's height is fixed by an assumed volume for each oxide, which the added thickness mostly repeats.", "note": "This is one small glass. Its step scatters from glass to glass by 0.6 to 1.2 V, depending on the layer, so only the mean of many is a prediction. A state's shares are as the DFT code divides it among the atoms, and another division would give other shares.", "zero_of_the_shifts": "The blank only adds HfO₂ to HfO₂, which should shift nothing, yet its vacuum step lies 0.21 ± 0.05 V from that of the stack with no layer, for an unknown cause. So the zero of these shifts is unsure by about that much, and those from the blank were mostly more negative than the measured ones.", "threshold_shift_of_all_cells_V": {"mean": -0.795, "standard_error": 0.072, "cells": 125, "mean_from_the_stack_with_no_layer": -0.567}, "r2SCAN": {"vacuum_step_hafnia_less_silica_eV": -0.472, "slab_gap_eV": 2.689, "highest_filled_state_shares": {"Si": 0.0, "O": 0.95, "Hf": 0.05, "Po": 0.0}, "lowest_empty_state_shares": {"Si": 0.01, "O": 0.48, "Hf": 0.04, "Po": 0.46}, "threshold_shift_V": -0.968, "largest_force_left_eV_per_angstrom": 0.149, "dopants": {"Po": {"effective_coordination_number": 3.48, "oxygen_bond_angstrom": 2.071, "share_of_its_oxygens_on_Si": 0.6, "share_of_its_oxygens_on_Hf": 0.53}}, "Si_O_Si_bridges": 39, "oxygens_on_one_Si": 18, "O_O_bonds": 0}, "structure_from_the_learned_potentials": {"cell_angstrom": [10.5, 10.5, 28.0], "elements": "Si Si Si O O Si O Si O O O O O Si O Si O Si O O O Si O O Si O O O O O Si Si Si O Si Si O Si O O O O Si O Si O O O O O Si Si O O O Si Si O O O Si O O Si O O O O O O O O O O Hf O Hf Hf Hf O O Hf O O O O O O Hf Hf O Hf Hf O O Hf Hf O O Hf Hf Hf O O O Hf O Hf O Hf Hf O O O O O Hf O O Hf O O O O O O O O O O Hf O O O O O Hf O O Hf O O O Hf O O Po O O Po O Po O Po O O", "tags": "011111111000010101011101111100100011001111100111110000000001000010010111211122221121122112212122121221212111221211121122111121211211222121222221111111111111", "positions_angstrom": [[6.223, 4.49, 6.497], [5.557, 4.185, 9.46], [9.019, 2.219, 10.551], [1.982, 0.131, 11.242], [8.282, 9.072, 15.634], [3.952, 7.692, 11.719], [1.228, 4.748, 9.26], [2.811, 9.487, 13.794], [2.256, 4.859, 11.722], [4.187, 0.811, 5.847], [7.568, 8.087, 5.949], [6.368, 3.982, 8.025], [7.666, 4.291, 5.75], [7.808, 7.249, 12.444], [9.73, 7.758, 7.43], [3.227, 5.09, 13.04], [4.166, 2.169, 8.041], [5.84, 1.51, 11.15], [9.373, 4.705, 7.684], [10.246, 1.191, 10.806], [2.493, 7.65, 10.931], [5.148, 3.869, 16.809], [4.89, 8.663, 6.302], [2.956, 0.582, 14.019], [2.237, 7.024, 15.376], [6.125, 5.629, 9.916], [1.03, 2.168, 17.161], [7.022, 0.394, 10.777], [3.679, 10.112, 8.14], [10.27, 10.38, 7.157], [7.519, 0.253, 9.197], [9.988, 9.17, 8.171], [6.169, 7.696, 6.758], [6.127, 0.39, 8.322], [6.298, 7.226, 9.876], [1.22, 1.568, 11.444], [9.416, 6.224, 5.4], [9.2, 7.764, 5.895], [9.606, 3.655, 10.079], [2.535, 8.965, 17.976], [3.486, 3.886, 16.65], [1.317, 9.018, 13.216], [2.402, 4.169, 10.253], [8.571, 9.499, 8.848], [10.389, 3.931, 8.696], [7.577, 7.534, 10.852], [8.35, 1.663, 9.17], [2.038, 2.595, 10.51], [3.913, 4.331, 9.63], [5.673, 1.593, 12.716], [9.216, 4.729, 6.054], [3.746, 9.859, 6.52], [6.428, 7.874, 8.381], [5.076, 3.48, 5.892], [2.205, 9.547, 5.98], [0.645, 10.102, 5.824], [0.906, 2.618, 6.155], [0.977, 9.071, 8.791], [0.717, 1.18, 5.352], [5.029, 7.952, 10.557], [3.995, 2.358, 6.421], [5.842, 6.102, 6.459], [2.51, 2.918, 6.029], [4.596, 0.791, 8.803], [4.516, 0.924, 10.392], [0.59, 2.769, 7.775], [10.373, 3.712, 5.478], [9.274, 7.792, 12.888], [10.183, 8.895, 5.129], [7.774, 5.597, 12.69], [6.074, 2.972, 10.43], [3.824, 3.677, 13.528], [9.762, 4.598, 21.049], [6.199, 5.128, 17.012], [9.611, 6.955, 18.638], [3.087, 8.437, 15.045], [1.013, 0.463, 21.342], [6.262, 8.371, 22.439], [2.758, 3.124, 22.441], [6.262, 9.845, 21.05], [5.705, 8.043, 16.709], [6.177, 6.863, 18.551], [6.262, 1.872, 20.856], [8.212, 0.632, 19.245], [3.156, 0.832, 17.155], [4.51, 1.828, 22.814], [1.012, 1.833, 22.814], [4.658, 0.527, 19.22], [4.556, 1.859, 14.271], [9.762, 3.126, 22.441], [2.763, 9.848, 21.055], [9.751, 2.164, 18.595], [6.259, 3.123, 22.441], [5.653, 2.904, 15.621], [1.012, 7.081, 22.815], [9.765, 8.375, 22.443], [6.346, 8.903, 15.064], [2.762, 1.875, 20.856], [6.448, 0.069, 17.425], [4.512, 0.461, 21.341], [4.51, 5.709, 21.334], [10.06, 8.78, 14.455], [6.265, 7.121, 20.852], [4.468, 5.808, 19.172], [8.008, 1.828, 22.812], [8.339, 9.759, 17.62], [5.286, 0.002, 15.069], [1.15, 10.315, 17.546], [8.013, 7.078, 22.808], [1.011, 5.714, 21.338], [6.391, 1.595, 18.787], [1.008, 4.275, 22.868], [4.699, 8.275, 18.978], [2.406, 5.871, 14.219], [9.572, 0.824, 17.011], [4.51, 4.269, 22.862], [8.354, 4.536, 16.92], [1.014, 6.286, 19.145], [9.768, 1.877, 20.858], [2.763, 8.373, 22.441], [8.852, 3.856, 14.924], [6.673, 7.902, 13.378], [2.776, 6.527, 16.795], [9.93, 4.053, 18.019], [8.01, 4.27, 22.864], [7.926, 5.741, 19.172], [9.764, 9.848, 21.054], [8.976, 6.371, 16.847], [8.384, 2.676, 12.023], [6.261, 4.595, 21.049], [2.885, 7.058, 18.705], [5.119, 3.05, 18.248], [4.513, 7.076, 22.808], [2.761, 7.124, 20.854], [9.773, 7.127, 20.855], [4.239, 6.275, 12.465], [8.011, 5.71, 21.337], [7.794, 8.2, 18.706], [2.759, 4.597, 21.052], [8.012, 0.459, 21.341], [4.514, 9.518, 22.866], [8.01, 9.52, 22.867], [1.014, 9.523, 22.871], [4.512, 9.733, 17.645], [3.928, 8.971, 12.707], [7.79, 2.808, 17.959], [9.285, 4.287, 12.992], [0.885, 10.196, 15.505], [9.502, 0.207, 13.83], [0.934, 8.908, 10.956], [10.212, 8.856, 17.979], [2.806, 2.61, 18.163], [0.667, 7.426, 15.372], [0.095, 1.5, 14.854], [0.906, 2.222, 12.906], [0.841, 0.8, 19.244]]}, "structure_after_r2SCAN": {"cell_angstrom": [10.5, 10.5, 28.0], "elements": "Si Si Si O O Si O Si O O O O O Si O Si O Si O O O Si O O Si O O O O O Si Si Si O Si Si O Si O O O O Si O Si O O O O O Si Si O O O Si Si O O O Si O O Si O O O O O O O O O O Hf O Hf Hf Hf O O Hf O O O O O O Hf Hf O Hf Hf O O Hf Hf O O Hf Hf Hf O O O Hf O Hf O Hf Hf O O O O O Hf O O Hf O O O O O O O O O O Hf O O O O O Hf O O Hf O O O Hf O O Po O O Po O Po O Po O O", "tags": "011111111000010101011101111100100011001111100111110000000001000010010111211122221121122112212122121221212111221211121122111121211211222121222221111111111111", "positions_angstrom": [[6.223, 4.49, 6.497], [5.571, 4.164, 9.461], [9.065, 2.154, 10.509], [2.022, 0.045, 11.162], [8.385, 8.9, 15.435], [4.059, 7.622, 11.64], [1.238, 4.735, 9.237], [2.893, 9.377, 13.73], [2.276, 4.766, 11.668], [4.187, 0.811, 5.847], [7.568, 8.087, 5.949], [6.368, 3.982, 8.025], [7.666, 4.291, 5.75], [7.947, 7.052, 12.315], [9.73, 7.758, 7.43], [3.314, 4.993, 12.929], [4.166, 2.169, 8.041], [5.864, 1.48, 11.143], [9.373, 4.705, 7.684], [10.297, 1.118, 10.673], [2.648, 7.636, 10.772], [5.246, 3.674, 16.67], [4.89, 8.663, 6.302], [2.971, 0.482, 13.909], [2.369, 6.897, 15.268], [6.137, 5.603, 9.909], [1.133, 1.931, 16.908], [7.046, 0.374, 10.759], [3.679, 10.112, 8.14], [10.27, 10.38, 7.157], [7.521, 0.246, 9.181], [9.988, 9.17, 8.171], [6.169, 7.696, 6.758], [6.127, 0.39, 8.322], [6.404, 7.182, 9.849], [1.263, 1.483, 11.332], [9.416, 6.224, 5.4], [9.2, 7.764, 5.895], [9.633, 3.618, 10.078], [2.641, 8.778, 17.773], [3.597, 3.602, 16.391], [1.443, 8.826, 13.111], [2.422, 4.11, 10.19], [8.571, 9.499, 8.848], [10.389, 3.931, 8.696], [7.767, 7.393, 10.727], [8.342, 1.66, 9.136], [2.074, 2.528, 10.404], [3.929, 4.312, 9.583], [5.72, 1.508, 12.711], [9.216, 4.729, 6.054], [3.746, 9.859, 6.52], [6.428, 7.874, 8.381], [5.076, 3.48, 5.892], [2.205, 9.547, 5.98], [0.645, 10.102, 5.824], [0.906, 2.618, 6.155], [0.977, 9.071, 8.791], [0.717, 1.18, 5.352], [5.214, 7.961, 10.589], [3.995, 2.358, 6.421], [5.842, 6.102, 6.459], [2.51, 2.918, 6.029], [4.596, 0.791, 8.803], [4.529, 0.91, 10.392], [0.59, 2.769, 7.775], [10.373, 3.712, 5.478], [9.448, 7.479, 12.781], [10.183, 8.895, 5.129], [7.827, 5.413, 12.553], [6.08, 2.955, 10.437], [3.92, 3.588, 13.422], [9.87, 4.356, 20.808], [6.266, 4.954, 16.837], [9.755, 6.794, 18.413], [3.186, 8.34, 14.989], [1.121, 0.221, 21.101], [6.37, 8.13, 22.198], [2.866, 2.883, 22.2], [6.37, 9.604, 20.808], [5.862, 7.853, 16.454], [6.275, 6.668, 18.322], [6.369, 1.631, 20.615], [8.296, 0.412, 19.018], [3.279, 0.662, 16.891], [4.618, 1.586, 22.573], [1.12, 1.592, 22.573], [4.745, 0.313, 18.965], [4.572, 1.755, 14.241], [9.87, 2.885, 22.2], [2.871, 9.606, 20.814], [9.843, 1.948, 18.391], [6.367, 2.882, 22.2], [5.819, 2.678, 15.535], [1.12, 6.84, 22.574], [9.873, 8.134, 22.202], [6.446, 8.789, 14.857], [2.87, 1.634, 20.614], [6.555, -0.118, 17.191], [4.619, 0.22, 21.1], [4.617, 5.468, 21.093], [10.154, 8.565, 14.334], [6.373, 6.88, 20.611], [4.574, 5.61, 18.946], [8.116, 1.587, 22.571], [8.415, 9.556, 17.429], [5.272, -0.174, 14.974], [1.256, 10.106, 17.326], [8.121, 6.837, 22.567], [1.119, 5.473, 21.097], [6.469, 1.398, 18.562], [1.116, 4.034, 22.626], [4.823, 8.081, 18.706], [2.491, 5.796, 14.075], [9.614, 0.64, 16.783], [4.618, 4.028, 22.621], [8.447, 4.388, 16.85], [1.131, 6.092, 18.896], [9.876, 1.636, 20.616], [2.87, 8.132, 22.2], [8.9, 3.684, 14.8], [6.82, 7.772, 13.201], [2.985, 6.311, 16.612], [10.079, 3.814, 17.815], [8.118, 4.029, 22.622], [8.06, 5.496, 18.879], [9.872, 9.606, 20.813], [9.152, 6.188, 16.621], [8.466, 2.569, 12.001], [6.369, 4.353, 20.808], [3.008, 6.882, 18.509], [5.178, 2.88, 18.117], [4.621, 6.835, 22.566], [2.868, 6.883, 20.613], [9.88, 6.886, 20.614], [4.317, 6.167, 12.323], [8.118, 5.468, 21.095], [7.908, 7.982, 18.5], [2.866, 4.356, 20.811], [8.119, 0.218, 21.1], [4.622, 9.276, 22.625], [8.118, 9.278, 22.626], [1.122, 9.282, 22.63], [4.612, 9.545, 17.366], [4.029, 8.867, 12.666], [7.888, 2.636, 17.833], [9.355, 4.174, 12.929], [0.947, 10.033, 15.312], [9.612, -0.048, 13.576], [1.046, 8.805, 10.9], [10.312, 8.686, 17.765], [2.872, 2.382, 17.93], [0.805, 7.304, 15.321], [0.083, 1.286, 14.679], [0.924, 2.126, 12.791], [0.967, 0.609, 19.002]]}, "run_times": ["melt and quench of 2 cells with the learned potential PET-MAD, 64 runs (156 atoms): 1,996 to 5,693 s each on 4 vCPUs (AMD EPYC, Intel Xeon).", "r²SCAN relaxation, 128 runs (156 atoms): 351 to 2,498 s each on 16 vCPUs (AMD EPYC, Intel Xeon).", "HSE06 single point, 4 runs (156 atoms): 860 to 1,402 s each on 16 vCPUs (AMD EPYC, Intel Xeon)."]}